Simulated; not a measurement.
{"formula": "SrZn2", "space_group": "Imma", "property": "barrier to an atom's migration", "of": {"atom": "Zn", "mechanism": "vacancy", "path": "the easiest"}, "method": {"name": "r²SCAN in a supercell, on paths from nudged elastic bands in the learned potential PET-MAD", "program": "The DFT code, with UPET 0.3.1 and ASE 3.30 for the paths", "known_error": "For vacancies in eight pure metals in our tests, plain r²SCAN missed measured barriers by 0.12 eV on average."}, "notes": ["The barrier is the least energy, above the lowest form of one isolated vacancy, at which the hops that were found join into an endless path. The energy to make the vacancy, its binding to other defects, and zero-point motion are left out.", "The supercell has 48 atoms and repeats every 10.9 Å, with the crystal's lattice held. The vacancy is neutral, since the crystal is a metal.", "The potential's own figures and the size corrections come from structures that the learned potential PET-MAD relaxed and DFT didn't. The potential was trained on r²SCAN.", "Each energy has its own size correction, for the strain between the defect and its periodic copies, which the potential finds in a cell of 288 atoms.", "The search follows a limited number of forms and hops, and can miss a lower path.", "Fixed settings of the search for hops, unless a run says otherwise: BFGS relaxes the defect's forms to 0.015 eV/Å or for 150 steps, whichever comes first. Each hop is first relaxed halfway along, in up to 5 of the roomiest ways past the atoms in between. Only hops that may bear on a barrier, and a few more, get a band, by one of those ways. Another way gets one only if its middle lies below that band's top, so a lower way can be missed. A band starts with 5 to 9 images between its ends, and has springs of 1 eV/Å² and the improved tangent. FIRE moves it to 0.3 eV/Å or for 25 steps, and then, with its top image climbing and looser limits for the others, to 0.04 eV/Å or for 80 steps. A band that passes a resting place is split there. A top image that hasn't settled is then moved on its own, by BFGS. A hop is given up if its ends relax to other places, if over 0.12 eV/Å is left on its top image, or if an atom jumps over 2.2 Å between images. In a larger cell BFGS relaxes each form and saddle to 0.01 eV/Å or for 110 steps, with a saddle kept from moving along its unstable mode, or along its band if none is found. It counts as lost there if its fastest atom's distance to one of its 4 nearest neighbours changes by over 0.3 Å. Any band still running 120 minutes into the search is stopped, and so is any relaxation at 180 minutes.", "Fixed settings of the denser bands in PET-MAD: up to 12 hops that still have no saddle, and may decide the easiest path or the barrier that was asked for, get such bands from two starts, and keep the lower. Those have 7 to 35 images between their ends, whatever number the run has set, and springs of 5 eV/Å². FIRE moves them whole for up to 250 steps, and only then do their top images climb, by BFGS. They are given up 220 minutes into the search, and in this potential the search's other two limits on time are 180 minutes longer than usual.", "Fixed settings of DFT's correction of a hop: it takes up to 10 quasi-Newton steps, which start from the potential's force constants and move no atom over 0.2 Å. They end once the next is predicted to change the energy by under 0.02 eV, or 0.06 after the last that is allowed, and that change is added. A saddle whose first forces reach 0.15 eV/Å (rms) is also tested by a step off it, if any step is left."], "values": {"barrier_eV": 0.72, "path_crosses_the_crystal": "along a", "hops_calculated_in_DFT": [{"between": "two Zn sites", "length_Å": 2.77, "direction": "along b", "saddle_above_the_lowest_form_eV": 0.53}, {"between": "two Zn sites", "length_Å": 2.73, "direction": "in the ac plane", "saddle_above_the_lowest_form_eV": 0.72}, {"between": "two Zn sites", "length_Å": 2.71, "direction": "in the bc plane", "saddle_above_the_lowest_form_eV": 0.8}], "neighbours_of_the_moving_atom": {"at_the_limiting_saddle": "2 Zn at 2.78 Å and 4 Sr at 3.01 to 3.37 Å", "nearest_other_atom_there": "Zn at 3.67 Å", "nearest_Zn_there_had_they_not_moved": "2.81 Å", "nearest_Zn_when_it_is_on_its_lattice_site": "4 at 2.71 to 2.77 Å"}, "size_correction_in_the_barrier_eV": -0.04, "by_the_learned_potential_alone": {"barrier_eV": 0.71, "energies_along_the_limiting_hop_without_size_correction_eV": [0.0, 0.21, 0.57, 0.74, 0.6, 0.24, 0.0], "limiting_hop_bows_by_Å": 0.2}}, "structure": {"cell": {"a": 4.753, "b": 7.712, "c": 7.637}, "sites": [["Sr", "4e", 0, 0.25, 0.0548], ["Zn", "8h", 0, 0.0703, 0.6624]], "relaxed_in": "r²SCAN", "starting_structure": "a measured one from the Crystallography Open Database"}, "ground_state": {"method": "r²SCAN", "program": "dft", "energy_above_hull_meV_per_atom": 0, "magnetic_order": "none"}, "notes_on_the_results": {"notes": ["For the lowest vacancy and the other saddles, DFT's energy is that of a structure which the potential relaxed and DFT didn't, since DFT's forces on it were already small. Only hops between Zn's own sites were tried, though in an alloy a path through another element's may be lower.", "On the potential's vacancy and saddle, r²SCAN found forces of 0.04 eV/Å (rms). Relaxing the saddle in r²SCAN moved atoms by up to 0.08 Å. That took 1 step for the saddle.", "Of 4 candidate hops, the potential has a finished band for 3. Those with no finished band include one of 3.89 Å, whose roughly relaxed middle lies at 1.45 eV.", "Joining hops into one network in all three directions takes 0.80 eV, by a calculation that rests partly on structures which only the potential relaxed.", "In the supercell the potential has 0.74 eV for the saddle that limits its own easiest path, and on the same structures, with no atom moved, a second potential, PET-OMat, has 0.67 eV."]}, "run_times": {"this_property": ["The learned potential PET-MAD, relaxations and nudged elastic bands for a vacancy's hops, then single points of the smaller cell in PET-OMat (47 atoms, at least 3 paths, minima and saddles relaxed again with 287 atoms): 91 s on 16 vCPUs (AMD EPYC).", "The learned potential PET-MAD, finite-difference Hessian to precondition DFT's steps, 4 runs (47 atoms): 21 to 41 s each on 4 vCPUs, summing to 2.1 min.", "r²SCAN single point, 5 runs (47 atoms, 4×4×4 k-mesh): 42 to 78 s each on 16 vCPUs (AMD EPYC), summing to 4.8 min.", "Together these used 1.8 vCPU-hours."]}}